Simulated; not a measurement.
{"formula": "Sr2IrAuC", "space_group": "P4/mmm", "property": "Bader charges", "method": {"name": "r²SCAN, with Bader's analysis of the density", "program": "our DFT code", "known_error": "In our tests on over 100 crystals, our DFT code's and VASP's mean charges of an element differed by 0.01 e in the median, and by about 0.3 e at most, in perchlorates, where our DFT code's match a calculation with all the electrons."}, "notes": ["A Bader charge is not an oxidation state: in a salt it's usually smaller, and in an alloy it also counts how the atoms share the space.", "Our own script averages the atoms' charges, and gives any maximum of the density on a bond between two like atoms of a non-metal or metalloid to those atoms.", "Electrons between the atoms, as in an electride, count as an atom's unless the density has a maximum there.", "The values leave out spin–orbit coupling."], "values": {"mean_charges_e": {"Sr": 1.44, "Ir": -0.57, "Au": -1.07, "C": -1.23}, "mean_basin_volumes_Å3": {"Sr": 18.7, "Ir": 28.8, "Au": 35.6, "C": 13.8}}, "structure": {"cell": {"a": 5.488, "c": 3.836}, "sites": [["Sr", "2e", 0, 0.5, 0.5], ["Ir", "1a", 0, 0, 0], ["Au", "1c", 0.5, 0.5, 0], ["C", "1b", 0, 0, 0.5]], "relaxed_in": "r²SCAN", "starting_structure": "a calculated one from the Alexandria database"}, "ground_state": {"method": "r²SCAN", "program": "our DFT code", "energy_above_hull_meV_per_atom": 25, "magnetic_order": "none"}, "run_times": {"this_property": ["Our DFT code, r²SCAN single point with Bader charges (5 atoms, 784 k-points): 13 s on 4 vCPUs (AMD EPYC)."]}}